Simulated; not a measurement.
{"formula": "C5H8NO8PSr2", "space_group": "P-1", "property": "orbital make-up of the electronic states", "method": {"name": "r²SCAN+rVV10, with Löwdin's projections of the states", "program": "our DFT code", "known_error": "In our tests on 61 crystals, our DFT code and VASP agreed within 0.05 eV on a centre and 1 point on a share nine times in ten, but another choice of orbitals often changes a share by 10 to 60% of itself, and typically moves a centre by 0.1 eV, or by 0.3 for an early metal's d and 0.7 for a metal's p."}, "notes": ["Our DFT code projects the states on free atoms' orbitals, made orthogonal by Löwdin's method, and our own script averages over energy, so counts and shares are approximate.", "A shell's centre is the mean energy of the middle 80% of its filled states, over all its element's atoms, and its marks are the means around their 10% and 90% points. Its count includes its share of the bonds, so a formally empty shell has one too.", "What a shell has below the lowest energy that is counted, as in the 2s bands of N, O and F, is left out, so its count can be short.", "Energies are from the valence-band top, and states are counted down to −12 eV. A shell may have gaps between its marks, so its centre is a mean and needn't be a level. Weight in a distant band can pull a mark far out, and the centre too.", "The shares of the highest filled and the lowest empty state are means over any states that are degenerate with them. Those within 0.3 eV can differ, since a flatter band nearby can outweigh that state.", "The rest of the states lies in shells that aren't named, such as most elements' outer s, or in no orbital, as between the atoms. Most metals' empty p shells aren't projected on, so their neighbours' counts and shares take in part of that weight.", "The empty d shell of Sr is projected on for the shares, and not for the counts.", "The d shell of Sr is wide enough to take in part of the neighbours' states, so its weight in the filled states can be too high.", "The remaining notes are on the crystal's structure and ground state.", "The gap in r²SCAN+rVV10 is typically 20 to 30% too narrow, by our tests."], "values": {"filled_shells": {"C 2p": {"electrons_per_atom": 2.5, "centre_eV": -5.43, "lower_mark_eV": -8.5, "upper_mark_eV": -2.0}, "P 3p": {"electrons_per_atom": 1.2, "centre_eV": -5.13, "lower_mark_eV": -8.0, "upper_mark_eV": -3.4}, "O 2p": {"electrons_per_atom": 4.9, "centre_eV": -3.09, "lower_mark_eV": -6.9, "upper_mark_eV": -1.0}, "N 2p": {"electrons_per_atom": 3.3, "centre_eV": -3.71, "lower_mark_eV": -7.7, "upper_mark_eV": -0.1}, "H 1s": {"electrons_per_atom": 0.6, "centre_eV": -5.53, "lower_mark_eV": -9.0, "upper_mark_eV": -2.0}}, "shares_within_0.3_eV_of_the_valence_band_top_percent": {"N 2p": 48, "O 2p": 16, "H 1s": 12, "C 2p": 11, "Sr 4d": 4, "P 3p": 1, "the rest": 9}, "shares_within_0.3_eV_of_the_conduction_band_bottom_percent": {"C 2p": 47, "O 2p": 29, "H 1s": 8, "Sr 4d": 5, "P 3p": 1, "N 2p": 1, "the rest": 11}, "shares_of_the_highest_filled_state_percent": {"N 2p": 46, "O 2p": 18, "C 2p": 12, "H 1s": 11, "Sr 4d": 3, "P 3p": 1, "the rest": 9}, "shares_of_the_lowest_empty_state_percent": {"C 2p": 47, "O 2p": 27, "H 1s": 8, "Sr 4d": 8, "P 3p": 1, "N 2p": 1, "the rest": 9}}, "structure": {"cell": {"a": 6.816, "b": 7.151, "c": 11.318, "alpha": 95.36, "beta": 103.65, "gamma": 95.05}, "sites": [["Sr", "2i", 0.0421, 0.1518, 0.3569], ["Sr", "2i", 0.3037, 0.6655, 0.4197], ["C", "2i", 0.2289, 0.4062, 0.1359], ["C", "2i", 0.293, 0.6045, 0.1083], ["C", "2i", 0.3611, 0.3835, 0.7813], ["C", "2i", 0.4853, 0.9109, 0.1976], ["C", "2i", 0.49, 0.9698, 0.6794], ["P", "2i", 0.1879, 0.3648, 0.6308], ["O", "2i", 0.048, 0.1769, 0.596], ["O", "2i", 0.0508, 0.9817, 0.8645], ["O", "2i", 0.0564, 0.5237, 0.6389], ["O", "2i", 0.1507, 0.2849, 0.0449], ["O", "2i", 0.2511, 0.3771, 0.246], ["O", "2i", 0.3209, 0.3822, 0.539], ["O", "2i", 0.3368, 0.851, 0.6377], ["O", "2i", 0.3677, 1.0015, 0.3734], ["N", "2i", 0.4515, 0.7078, 0.2091], ["H", "2i", 0.0221, 0.1106, 0.096], ["H", "2i", 0.1002, 0.0929, 0.9238], ["H", "2i", 0.1567, 0.6782, 0.0943], ["H", "2i", 0.2786, 0.342, 0.8492], ["H", "2i", 0.3379, 0.5934, 0.021], ["H", "2i", 0.3501, 0.9526, 0.1369], ["H", "2i", 0.3849, 0.0556, 0.8409], ["H", "2i", 0.4034, 0.5363, 0.8008]], "relaxed_in": "r²SCAN+rVV10", "starting_structure": "a measured one from the Crystallography Open Database"}, "ground_state": {"method": "r²SCAN+rVV10", "program": "our DFT code", "energy_above_hull_meV_per_atom": 146, "magnetic_order": "none"}, "run_times": {"this_property": ["Our DFT code, r²SCAN+rVV10 single point with density of states, 2 runs (50 atoms, 48 k-points, 360-point k-mesh for the density of states): 2.2 to 2.4 min each on 16 vCPUs (AMD EPYC).", "Of these, the runs added for the analysis of the shells (methods run: r²SCAN+rVV10) used 35 vCPU-minutes.", "Of these, the runs added for the analysis of the band edges (methods run: r²SCAN+rVV10) used 38 vCPU-minutes.", "A calculation may also rest on runs that weren't added for it."]}}